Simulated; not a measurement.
{"formula": "Sr2AgAu", "space_group": "Amm2", "property": "Mössbauer parameters", "of": {"nucleus": "197Au"}, "method": {"name": "r²SCAN", "program": "dft", "known_error": "Those of linear gold(I) were 11 to 38% too small, and those of square-planar gold(III) up to 1.9 mm/s off, most of all where the measured one is near zero."}, "notes": ["Spin–orbit coupling is left out, which can move the gradients at and beside Au. In our tests it moved some heavy elements' by next to nothing, and Bi's in Bi₂Se₃ by over half.", "The line was fitted to shifts from −1.47 to +2.45 mm/s, so one outside that range may be further off."], "values": {"sites": {"Au": {"isomer_shift_mm_per_s": null, "quadrupole_splitting_mm_per_s": 1.4, "Vzz_1e21_V_per_m2": 12.6, "asymmetry": 0.56, "Vzz_axis": "along b"}}}, "structure": {"cell": {"a": 4.743, "b": 4.379, "c": 11.718}, "sites": [["Sr", "2a", 0, 0, 0], ["Sr", "2b", 0.5, 0, 0.2785], ["Ag", "2a", 0, 0, 0.7095], ["Au", "2b", 0.5, 0, 0.5655]], "relaxed_in": "r²SCAN", "starting_structure": "a calculated one from the Open Quantum Materials Database"}, "ground_state": {"method": "r²SCAN", "program": "dft", "energy_above_hull_meV_per_atom": 0, "magnetic_order": "none"}, "notes_on_the_results": {"notes": ["The parameters are for atoms at rest. Velocities are for the γ ray of 77.3 keV. The splitting has the sign of eQVzz, for the ground level's tabulated quadrupole moment Q of +547 mb (Stone, IAEA, INDC(NDS)-0833, 2021).", "At Au the isomer shift comes out as +6.41 mm/s.", "By Löwdin's projections in the DFT code, Au's d orbitals hold 9.72 electrons, and dxy + dx²−y² − (dxz + dyz)/2 − dz² is 0.00, with z along the axis of Vzz. These counts move charge from anions to cations, so they compare only between sites with like neighbours, and to about 0.03 electron. A positive imbalance makes Vzz more positive, but uneven p orbitals, which aren't counted, often outweigh it.", "The isomer shift is against a source in Pt, from the density at the nucleus by a straight line that is fitted to the measured shifts of 12 sites. It misses those by nearly a fifth of their range, so the shift isn't given as a value."]}, "run_times": {"this_property": ["r²SCAN single point with electric field gradients (4 atoms, 8,400 k-points): 6.4 min on 4 vCPUs (Intel Xeon).", "r²SCAN single point with electric field gradients on a coarser k-mesh as a check (4 atoms, 3,234 k-points): 2.0 min on 4 vCPUs (Intel Xeon).", "r²SCAN single point (4 atoms, 1,728 k-points): 53 s on 4 vCPUs (AMD EPYC).", "Together these used 37 vCPU-minutes."]}}